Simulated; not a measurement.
{"material": "amorphous Sc₀.₆Al₀.₄O₁.₅ on 4H-SiC", "family": "amorphous insulators on GaN and silicon carbide", "design": {"channel": "4H-SiC", "host": "Sc", "guest": "Al", "share": 0.4, "nitrogen": 0}, "what": "one periodic stack of amorphous Sc₀.₆Al₀.₄O₁.₅ and 4H-SiC(0001), with two interfaces", "formula": "Al17Sc25C120H24O75Si120", "method": "Quenched from the melt with the learned potential PET-MAD, and partly relaxed in r²SCAN with the channel's inner planes held. The barriers use this stack's line-up, HSE06 edges for the channel, and dielectric-dependent PBE0 edges for the vibrating glass. The channel is two mirrored halves, whose backs are capped with hydrogen and face each other across a gap.", "check_against_measurements": {"summary": "Barriers for holes were compared with 18 photoemission values from three groups, mostly of simple oxides on GaN. A change of insulator within one group's values was 0.63 eV off, against 1.03 eV for predicting no change, but among the metal oxides alone it was hardly better than predicting no change. Barriers for electrons failed the same check (1.6 eV off, no better than no change), and oxynitrides, the interface's own dipole and the other properties are unchecked.", "properties": {"barrier for holes": {"bar": "missed, with an error in a change of 0.63 eV, where 0.5 was allowed and predicting no change gives 1.03", "least_change_taken_as_resolved": "0.65 eV"}}, "failed": {"barrier for electrons": "an error in a change of 1.63 eV, against a bar of 0.50 and 1.60 for predicting no change"}}, "known_limit": "Against 12 measured cases on GaN and SiC, ten of this method's conduction edges were within about 0.8 eV, as often high as low. MgO's was about 3 eV too low, and that of an oxide of Al and Ti 1.5 eV too high. So a change in the barrier for electrons between insulators was no better than predicting none.", "caveats": ["By our own rule, a cell is partly crystallised if its cations' strongest Bragg peak is over half a perfect crystal's. Glassy ones have 0.15 to 0.4 of it, and some lie between.", "The hybrid's gaps of these glasses can miss those of real films by about 2 eV either way. Silica's is 9.9 eV against a measured 8.9 (Afanas'ev and Stesmans, 2000), and MgO's barriers on GaN are 2.3 eV for holes and 0.1 for electrons, against a measured 1.2 and 2.8 (Supardan and colleagues, 2019)."], "quench_ps": 13.8, "partly_crystallised": false, "strongest_bragg_peak_of_the_cations": 0.447, "barriers_ev": {"electrons": 1.134, "holes": 2.181}, "r2scan_gap_at_one_k_point_ev": 2.625, "largest_force_left_ev_angstrom": 0.214, "structure_from_learned_potential": {"lattice_angstrom": [[9.228, 5.328, 0.0], [-9.228, 5.328, 0.0], [0.0, 0.0, 44.551]], "sites_fractional": [["Si", 0.0015, 0.4976, 0.6184], ["Si", 0.1682, 0.8388, 0.6164], ["Si", 0.0012, 0.0017, 0.6136], ["Si", 0.1665, 0.3324, 0.612], ["Si", 0.3318, 0.665, 0.6166], ["Si", 0.3333, 0.1693, 0.6128], ["Si", 0.5021, 0.5042, 0.6151], ["Si", 0.6659, 0.8351, 0.6149], ["Si", 0.4971, 0.0046, 0.6169], ["Si", 0.6638, 0.337, 0.6172], ["Si", 0.8393, 0.6712, 0.6174], ["Si", 0.8298, 0.1688, 0.6158], ["C", 0.1661, 0.6679, 0.6033], ["C", 0.3335, 0.0018, 0.6007], ["C", 0.1663, 0.1661, 0.599], ["C", 0.3349, 0.5023, 0.6005], ["C", 0.4978, 0.8357, 0.6024], ["C", 0.5006, 0.3379, 0.601], ["C", 0.6696, 0.6692, 0.6017], ["C", 0.8325, 0.0021, 0.6015], ["C", 0.6641, 0.1697, 0.6021], ["C", 0.8347, 0.5009, 0.6034], ["C", 0.0017, 0.8354, 0.6009], ["C", 0.998, 0.333, 0.601], ["Si", 0.1662, 0.6667, 0.5597], ["Si", 0.3334, 0.9998, 0.5585], ["Si", 0.1664, 0.1661, 0.5575], ["Si", 0.334, 0.5009, 0.5584], ["Si", 0.4991, 0.8339, 0.5593], ["Si", 0.5006, 0.3345, 0.5585], ["Si", 0.6674, 0.6669, 0.559], ["Si", 0.833, 0.0004, 0.5587], ["Si", 0.666, 0.1673, 0.5592], ["Si", 0.8337, 0.5, 0.5599], ["Si", 0.0002, 0.8332, 0.5588], ["Si", 0.9989, 0.3334, 0.5587], ["C", 0.1667, 0.5, 0.5446], ["C", 0.3333, 0.8333, 0.5446], ["C", 0.1667, 1.0, 0.5446], ["C", 0.3333, 0.3333, 0.5446], ["C", 0.5, 0.6667, 0.5446], ["C", 0.5, 0.1667, 0.5446], ["C", 0.6667, 0.5, 0.5446], ["C", 0.8333, 0.8333, 0.5446], ["C", 0.6667, 1.0, 0.5446], ["C", 0.8333, 0.3333, 0.5446], ["C", 0.0, 0.6667, 0.5446], ["C", 0.0, 0.1667, 0.5446], ["Si", 0.1667, 0.5, 0.5021], ["Si", 0.3333, 0.8333, 0.5021], ["Si", 0.1667, 1.0, 0.5021], ["Si", 0.3333, 0.3333, 0.5021], ["Si", 0.5, 0.6667, 0.5021], ["Si", 0.5, 0.1667, 0.5021], ["Si", 0.6667, 0.5, 0.5021], ["Si", 0.8333, 0.8333, 0.5021], ["Si", 0.6667, 1.0, 0.5021], ["Si", 0.8333, 0.3333, 0.5021], ["Si", 0.0, 0.6667, 0.5021], ["Si", 0.0, 0.1667, 0.5021], ["C", 0.1667, 0.6667, 0.4879], ["C", 0.3333, 0.0, 0.4879], ["C", 0.1667, 0.1667, 0.4879], ["C", 0.3333, 0.5, 0.4879], ["C", 0.5, 0.8333, 0.4879], ["C", 0.5, 0.3333, 0.4879], ["C", 0.6667, 0.6667, 0.4879], ["C", 0.8333, 0.0, 0.4879], ["C", 0.6667, 0.1667, 0.4879], ["C", 0.8333, 0.5, 0.4879], ["C", 0.0, 0.8333, 0.4879], ["C", 0.0, 0.3333, 0.4879], ["Si", 0.1667, 0.6667, 0.4456], ["Si", 0.3333, 0.0, 0.4456], ["Si", 0.1667, 0.1667, 0.4456], ["Si", 0.3333, 0.5, 0.4456], ["Si", 0.5, 0.8333, 0.4456], ["Si", 0.5, 0.3333, 0.4456], ["Si", 0.6667, 0.6667, 0.4456], ["Si", 0.8333, 0.0, 0.4456], ["Si", 0.6667, 0.1667, 0.4456], ["Si", 0.8333, 0.5, 0.4456], ["Si", 0.0, 0.8333, 0.4456], ["Si", 0.0, 0.3333, 0.4456], ["C", 1.0, 0.5, 0.4316], ["C", 0.1667, 0.8333, 0.4316], ["C", 0.0, 0.0, 0.4316], ["C", 0.1667, 0.3333, 0.4316], ["C", 0.3333, 0.6667, 0.4316], ["C", 0.3333, 0.1667, 0.4316], ["C", 0.5, 0.5, 0.4316], ["C", 0.6667, 0.8333, 0.4316], ["C", 0.5, 1.0, 0.4316], ["C", 0.6667, 0.3333, 0.4316], ["C", 0.8333, 0.6667, 0.4316], ["C", 0.8333, 0.1667, 0.4316], ["Si", 1.0, 0.5, 0.3891], ["Si", 0.1667, 0.8333, 0.3891], ["Si", 0.0, 0.0, 0.3891], ["Si", 0.1667, 0.3333, 0.3891], ["Si", 0.3333, 0.6667, 0.3891], ["Si", 0.3333, 0.1667, 0.3891], ["Si", 0.5, 0.5, 0.3891], ["Si", 0.6667, 0.8333, 0.3891], ["Si", 0.5, 1.0, 0.3891], ["Si", 0.6667, 0.3333, 0.3891], ["Si", 0.8333, 0.6667, 0.3891], ["Si", 0.8333, 0.1667, 0.3891], ["C", 0.1667, 0.6667, 0.3749], ["C", 0.3333, 0.0, 0.3749], ["C", 0.1667, 0.1667, 0.3749], ["C", 0.3333, 0.5, 0.3749], ["C", 0.5, 0.8333, 0.3749], ["C", 0.5, 0.3333, 0.3749], ["C", 0.6667, 0.6667, 0.3749], ["C", 0.8333, 0.0, 0.3749], ["C", 0.6667, 0.1667, 0.3749], ["C", 0.8333, 0.5, 0.3749], ["C", 0.0, 0.8333, 0.3749], ["C", 0.0, 0.3333, 0.3749], ["H", 0.1667, 0.6667, 0.3509], ["H", 0.3333, 0.0, 0.3509], ["H", 0.1667, 0.1667, 0.3509], ["H", 0.3333, 0.5, 0.3509], ["H", 0.5, 0.8333, 0.3509], ["H", 0.5, 0.3333, 0.3509], ["H", 0.6667, 0.6667, 0.3509], ["H", 0.8333, 0.0, 0.3509], ["H", 0.6667, 0.1667, 0.3509], ["H", 0.8333, 0.5, 0.3509], ["H", 0.0, 0.8333, 0.3509], ["H", 0.0, 0.3333, 0.3509], ["Si", 0.9994, 0.5015, 0.9997], ["Si", 0.171, 0.8356, 0.9995], ["Si", 0.9998, 0.0009, 0.0003], ["Si", 0.1683, 0.3342, 0.0022], ["Si", 0.3358, 0.6677, 0.9995], ["Si", 0.3352, 0.1676, 0.9998], ["Si", 0.4998, 0.5018, 0.0014], ["Si", 0.667, 0.8365, 0.9989], ["Si", 0.5008, 0.0044, 0.9984], ["Si", 0.6694, 0.3381, 0.0004], ["Si", 0.8363, 0.6707, 0.9993], ["Si", 0.8305, 0.1681, 0.999], ["C", 0.1678, 0.6664, 0.0131], ["C", 0.335, 0.0017, 0.014], ["C", 0.1685, 0.1677, 0.0143], ["C", 0.3343, 0.5028, 0.0151], ["C", 0.4994, 0.8364, 0.013], ["C", 0.5016, 0.3353, 0.0141], ["C", 0.6684, 0.6696, 0.0134], ["C", 0.8327, 0.0029, 0.0137], ["C", 0.6657, 0.169, 0.0135], ["C", 0.8351, 0.5029, 0.0141], ["C", 0.003, 0.8346, 0.0138], ["C", 0.9991, 0.3342, 0.0135], ["Si", 0.1668, 0.6666, 0.0562], ["Si", 0.3337, 0.0001, 0.0563], ["Si", 0.1671, 0.1664, 0.0566], ["Si", 0.3337, 0.5009, 0.0571], ["Si", 0.4997, 0.8341, 0.056], ["Si", 0.5004, 0.3335, 0.0566], ["Si", 0.6674, 0.6676, 0.0562], ["Si", 0.8329, 0.0005, 0.0562], ["Si", 0.6662, 0.1666, 0.0562], ["Si", 0.8337, 0.5006, 0.0565], ["Si", 0.0005, 0.8333, 0.0562], ["Si", 0.9993, 0.3333, 0.0564], ["C", 0.1667, 0.5, 0.0705], ["C", 0.3333, 0.8333, 0.0705], ["C", 0.1667, 1.0, 0.0705], ["C", 0.3333, 0.3333, 0.0705], ["C", 0.5, 0.6667, 0.0705], ["C", 0.5, 0.1667, 0.0705], ["C", 0.6667, 0.5, 0.0705], ["C", 0.8333, 0.8333, 0.0705], ["C", 0.6667, 1.0, 0.0705], ["C", 0.8333, 0.3333, 0.0705], ["C", 0.0, 0.6667, 0.0705], ["C", 0.0, 0.1667, 0.0705], ["Si", 0.1667, 0.5, 0.113], ["Si", 0.3333, 0.8333, 0.113], ["Si", 0.1667, 1.0, 0.113], ["Si", 0.3333, 0.3333, 0.113], ["Si", 0.5, 0.6667, 0.113], ["Si", 0.5, 0.1667, 0.113], ["Si", 0.6667, 0.5, 0.113], ["Si", 0.8333, 0.8333, 0.113], ["Si", 0.6667, 1.0, 0.113], ["Si", 0.8333, 0.3333, 0.113], ["Si", 0.0, 0.6667, 0.113], ["Si", 0.0, 0.1667, 0.113], ["C", 0.1667, 0.6667, 0.1272], ["C", 0.3333, 0.0, 0.1272], ["C", 0.1667, 0.1667, 0.1272], ["C", 0.3333, 0.5, 0.1272], ["C", 0.5, 0.8333, 0.1272], ["C", 0.5, 0.3333, 0.1272], ["C", 0.6667, 0.6667, 0.1272], ["C", 0.8333, 0.0, 0.1272], ["C", 0.6667, 0.1667, 0.1272], ["C", 0.8333, 0.5, 0.1272], ["C", 0.0, 0.8333, 0.1272], ["C", 0.0, 0.3333, 0.1272], ["Si", 0.1667, 0.6667, 0.1696], ["Si", 0.3333, 0.0, 0.1696], ["Si", 0.1667, 0.1667, 0.1696], ["Si", 0.3333, 0.5, 0.1696], ["Si", 0.5, 0.8333, 0.1696], ["Si", 0.5, 0.3333, 0.1696], ["Si", 0.6667, 0.6667, 0.1696], ["Si", 0.8333, 0.0, 0.1696], ["Si", 0.6667, 0.1667, 0.1696], ["Si", 0.8333, 0.5, 0.1696], ["Si", 0.0, 0.8333, 0.1696], ["Si", 0.0, 0.3333, 0.1696], ["C", 1.0, 0.5, 0.1836], ["C", 0.1667, 0.8333, 0.1836], ["C", 0.0, 0.0, 0.1836], ["C", 0.1667, 0.3333, 0.1836], ["C", 0.3333, 0.6667, 0.1836], ["C", 0.3333, 0.1667, 0.1836], ["C", 0.5, 0.5, 0.1836], ["C", 0.6667, 0.8333, 0.1836], ["C", 0.5, 1.0, 0.1836], ["C", 0.6667, 0.3333, 0.1836], ["C", 0.8333, 0.6667, 0.1836], ["C", 0.8333, 0.1667, 0.1836], ["Si", 1.0, 0.5, 0.2261], ["Si", 0.1667, 0.8333, 0.2261], ["Si", 0.0, 0.0, 0.2261], ["Si", 0.1667, 0.3333, 0.2261], ["Si", 0.3333, 0.6667, 0.2261], ["Si", 0.3333, 0.1667, 0.2261], ["Si", 0.5, 0.5, 0.2261], ["Si", 0.6667, 0.8333, 0.2261], ["Si", 0.5, 1.0, 0.2261], ["Si", 0.6667, 0.3333, 0.2261], ["Si", 0.8333, 0.6667, 0.2261], ["Si", 0.8333, 0.1667, 0.2261], ["C", 0.1667, 0.6667, 0.2402], ["C", 0.3333, 0.0, 0.2402], ["C", 0.1667, 0.1667, 0.2402], ["C", 0.3333, 0.5, 0.2402], ["C", 0.5, 0.8333, 0.2402], ["C", 0.5, 0.3333, 0.2402], ["C", 0.6667, 0.6667, 0.2402], ["C", 0.8333, 0.0, 0.2402], ["C", 0.6667, 0.1667, 0.2402], ["C", 0.8333, 0.5, 0.2402], ["C", 0.0, 0.8333, 0.2402], ["C", 0.0, 0.3333, 0.2402], ["H", 0.1667, 0.6667, 0.2642], ["H", 0.3333, 0.0, 0.2642], ["H", 0.1667, 0.1667, 0.2642], ["H", 0.3333, 0.5, 0.2642], ["H", 0.5, 0.8333, 0.2642], ["H", 0.5, 0.3333, 0.2642], ["H", 0.6667, 0.6667, 0.2642], ["H", 0.8333, 0.0, 0.2642], ["H", 0.6667, 0.1667, 0.2642], ["H", 0.8333, 0.5, 0.2642], ["H", 0.0, 0.8333, 0.2642], ["H", 0.0, 0.3333, 0.2642], ["O", 0.1781, 0.8629, 0.653], ["Sc", 0.8455, 0.0141, 0.6791], ["O", 0.9715, 0.614, 0.9102], ["O", 0.1091, 0.8777, 0.8088], ["O", 0.4976, 0.7121, 0.7074], ["O", 0.9431, 0.6966, 0.7237], ["O", 0.5752, 0.4576, 0.8004], ["O", 0.6397, 0.3331, 0.6539], ["O", 0.0385, 0.19, 0.6968], ["O", 0.6581, 0.8376, 0.9629], ["O", 0.812, 0.0544, 0.7609], ["O", 0.2235, 0.6359, 0.8683], ["O", 0.8087, 0.8256, 0.7023], ["Al", 0.3297, 0.5369, 0.8856], ["O", 0.4551, 0.165, 0.9133], ["Sc", 0.7035, 0.9804, 0.8069], ["O", 0.9197, 0.3867, 0.7656], ["O", 0.6983, 0.0224, 0.7042], ["Sc", 0.931, 0.8309, 0.8298], ["O", 0.5175, 0.8659, 0.7628], ["O", 0.4767, 0.4903, 0.9646], ["Sc", 0.5579, 0.8565, 0.928], ["O", 0.2508, 0.1869, 0.8229], ["O", 0.4843, 0.018, 0.654], ["Sc", 0.2106, 0.1791, 0.7292], ["Sc", 0.0044, 0.2945, 0.9357], ["Al", 0.6988, 0.6323, 0.7905], ["Sc", 0.3875, 0.8515, 0.8685], ["O", 0.8623, 0.6885, 0.6534], ["O", 0.3439, 0.8549, 0.9147], ["O", 0.8743, 0.6433, 0.7945], ["Al", 0.33, 0.0028, 0.9389], ["Al", 0.5448, 0.2925, 0.7306], ["O", 0.064, 0.4822, 0.8183], ["Al", 0.8428, 0.5252, 0.9421], ["O", 0.0592, 0.9813, 0.7546], ["O", 0.3421, 0.4817, 0.8496], ["Sc", 0.6499, 0.1585, 0.6839], ["O", 0.3199, 0.5167, 0.7851], ["Al", 0.3845, 0.8699, 0.7858], ["O", 0.3489, 0.1648, 0.9632], ["Sc", 0.8626, 0.434, 0.8063], ["O", 0.8235, 0.1825, 0.9622], ["Al", 0.0741, 0.1479, 0.8368], ["O", 0.995, 0.9966, 0.9647], ["O", 0.3994, 0.2697, 0.753], ["Sc", 0.0039, 0.8194, 0.6841], ["Sc", 0.6623, 0.8597, 0.7339], ["O", 0.0111, 0.0148, 0.6508], ["Sc", 0.3341, 0.7413, 0.726], ["O", 0.7156, 0.77, 0.8162], ["Sc", 0.9641, 0.9422, 0.9233], ["O", 0.8512, 0.4577, 0.8535], ["O", 0.0158, 0.4811, 0.6545], ["Sc", 0.8319, 0.0928, 0.8845], ["O", 0.1954, 0.8383, 0.9629], ["O", 0.8124, 0.1603, 0.6528], ["O", 0.1894, 0.4922, 0.9163], ["O", 0.8161, 0.6987, 0.8661], ["Al", 0.3223, 0.4874, 0.9449], ["O", 0.1711, 0.977, 0.9164], ["O", 0.7654, 0.8825, 0.9031], ["O", 0.4724, 0.1862, 0.6967], ["Sc", 0.3733, 0.3595, 0.7913], ["Al", 0.9844, 0.0777, 0.7709], ["O", 0.007, 0.2461, 0.8559], ["Al", 0.3252, 0.0074, 0.6783], ["O", 0.6688, 0.2318, 0.7348], ["O", 0.3367, 0.6536, 0.9616], ["O", 0.1705, 0.3193, 0.6482], ["O", 0.3412, 0.647, 0.6534], ["Al", 0.8264, 0.5556, 0.8823], ["O", 0.6966, 0.695, 0.7541], ["Sc", 0.285, 0.5917, 0.8228], ["O", 0.1795, 0.525, 0.7204], ["Al", 0.1735, 0.1758, 0.6705], ["O", 0.5014, 0.0151, 0.9607], ["O", 0.2196, 0.7342, 0.7675], ["O", 0.3212, 0.3206, 0.6944], ["O", 0.4819, 0.7178, 0.8905], ["Sc", 0.0513, 0.787, 0.7644], ["Al", 0.773, 0.2063, 0.7616], ["Sc", 0.1688, 0.6762, 0.9297], ["O", 0.6808, 0.3555, 0.9626], ["O", 0.0519, 0.007, 0.8618], ["Al", 0.4941, 0.3552, 0.6764], ["O", 0.1765, 0.3444, 0.9652], ["Al", 0.2763, 0.0297, 0.8176], ["O", 0.7335, 0.1851, 0.8011], ["Sc", 0.0207, 0.4381, 0.8648], ["O", 0.6582, 0.8288, 0.6519], ["O", 0.3854, 0.4337, 0.9116], ["Sc", 0.6676, 0.1972, 0.9275], ["Sc", 0.2573, 0.0944, 0.882], ["O", 0.9439, 0.038, 0.8095], ["O", 0.1746, 0.031, 0.6949], ["O", 0.5107, 0.5149, 0.6534], ["Sc", 0.6656, 0.7677, 0.8655], ["O", 0.7016, 0.4543, 0.9121], ["O", 0.6234, 0.4651, 0.71], ["Sc", 0.4991, 0.3545, 0.9329], ["O", 0.4181, 0.8145, 0.8224], ["O", 0.8415, 0.665, 0.9626], ["Al", 0.5066, 0.6771, 0.6696], ["O", 0.3134, 0.8824, 0.706], ["Sc", 0.1195, 0.4157, 0.6818], ["Al", 0.7569, 0.6494, 0.7206], ["O", 0.7035, 0.9628, 0.8508], ["O", 0.393, 0.0336, 0.791], ["O", 0.3245, 0.996, 0.8548], ["O", 0.866, 0.2956, 0.9045], ["O", 0.6283, 0.0329, 0.9032], ["O", 0.9909, 0.5044, 0.9617], ["Sc", 0.1304, 0.4535, 0.7625], ["O", 0.0039, 0.1396, 0.9133], ["O", 0.3297, 0.1755, 0.6498], ["O", 0.1235, 0.256, 0.7632]]}, "structure_after_r2scan": {"lattice_angstrom": [[9.228, 5.328, 0.0], [-9.228, 5.328, 0.0], [0.0, 0.0, 44.551]], "sites_fractional": [["Si", 0.0005, 0.4961, 0.6179], ["Si", 0.167, 0.8359, 0.6153], ["Si", 0.0006, 0.9993, 0.6134], ["Si", 0.1655, 0.3308, 0.6132], ["Si", 0.3325, 0.6643, 0.6163], ["Si", 0.3325, 0.1668, 0.6127], ["Si", 0.5008, 0.5004, 0.6151], ["Si", 0.6647, 0.8312, 0.6147], ["Si", 0.4953, 0.9997, 0.6163], ["Si", 0.6627, 0.3331, 0.6172], ["Si", 0.8385, 0.6682, 0.6171], ["Si", 0.8302, 0.1666, 0.6163], ["C", 0.1658, 0.666, 0.6029], ["C", 0.333, 0.0001, 0.6004], ["C", 0.1659, 0.1654, 0.5994], ["C", 0.3335, 0.4993, 0.601], ["C", 0.4982, 0.8337, 0.6019], ["C", 0.4999, 0.3348, 0.6009], ["C", 0.6685, 0.666, 0.6018], ["C", 0.8316, 0.9997, 0.6018], ["C", 0.6641, 0.1665, 0.6025], ["C", 0.8333, 0.4981, 0.6033], ["C", 0.0003, 0.833, 0.6006], ["C", 0.9977, 0.3309, 0.6013], ["Si", 0.1662, 0.6663, 0.5595], ["Si", 0.3333, 0.9996, 0.5584], ["Si", 0.1664, 0.1662, 0.5578], ["Si", 0.3336, 0.5001, 0.5586], ["Si", 0.4992, 0.8335, 0.5591], ["Si", 0.5005, 0.3342, 0.5585], ["Si", 0.6672, 0.6663, 0.559], ["Si", 0.8328, 0.0, 0.5588], ["Si", 0.6662, 0.1669, 0.5594], ["Si", 0.8335, 0.4994, 0.5599], ["Si", 0.9999, 0.8328, 0.5586], ["Si", 0.999, 0.3329, 0.5589], ["C", 0.1667, 0.5, 0.5446], ["C", 0.3333, 0.8333, 0.5446], ["C", 0.1667, 1.0, 0.5446], ["C", 0.3333, 0.3333, 0.5446], ["C", 0.5, 0.6667, 0.5446], ["C", 0.5, 0.1667, 0.5446], ["C", 0.6667, 0.5, 0.5446], ["C", 0.8333, 0.8333, 0.5446], ["C", 0.6667, 1.0, 0.5446], ["C", 0.8333, 0.3333, 0.5446], ["C", 0.0, 0.6667, 0.5446], ["C", 0.0, 0.1667, 0.5446], ["Si", 0.1667, 0.5, 0.5021], ["Si", 0.3333, 0.8333, 0.5021], ["Si", 0.1667, 1.0, 0.5021], ["Si", 0.3333, 0.3333, 0.5021], ["Si", 0.5, 0.6667, 0.5021], ["Si", 0.5, 0.1667, 0.5021], ["Si", 0.6667, 0.5, 0.5021], ["Si", 0.8333, 0.8333, 0.5021], ["Si", 0.6667, 1.0, 0.5021], ["Si", 0.8333, 0.3333, 0.5021], ["Si", 0.0, 0.6667, 0.5021], ["Si", 0.0, 0.1667, 0.5021], ["C", 0.1667, 0.6667, 0.4879], ["C", 0.3333, 0.0, 0.4879], ["C", 0.1667, 0.1667, 0.4879], ["C", 0.3333, 0.5, 0.4879], ["C", 0.5, 0.8333, 0.4879], ["C", 0.5, 0.3333, 0.4879], ["C", 0.6667, 0.6667, 0.4879], ["C", 0.8333, 0.0, 0.4879], ["C", 0.6667, 0.1667, 0.4879], ["C", 0.8333, 0.5, 0.4879], ["C", 0.0, 0.8333, 0.4879], ["C", 0.0, 0.3333, 0.4879], ["Si", 0.1667, 0.6667, 0.4456], ["Si", 0.3333, 0.0, 0.4456], ["Si", 0.1667, 0.1667, 0.4456], ["Si", 0.3333, 0.5, 0.4456], ["Si", 0.5, 0.8333, 0.4456], ["Si", 0.5, 0.3333, 0.4456], ["Si", 0.6667, 0.6667, 0.4456], ["Si", 0.8333, 0.0, 0.4456], ["Si", 0.6667, 0.1667, 0.4456], ["Si", 0.8333, 0.5, 0.4456], ["Si", 0.0, 0.8333, 0.4456], ["Si", 0.0, 0.3333, 0.4456], ["C", 1.0, 0.5, 0.4316], ["C", 0.1667, 0.8333, 0.4316], ["C", 0.0, 0.0, 0.4316], ["C", 0.1667, 0.3333, 0.4316], ["C", 0.3333, 0.6667, 0.4316], ["C", 0.3333, 0.1667, 0.4316], ["C", 0.5, 0.5, 0.4316], ["C", 0.6667, 0.8333, 0.4316], ["C", 0.5, 1.0, 0.4316], ["C", 0.6667, 0.3333, 0.4316], ["C", 0.8333, 0.6667, 0.4316], ["C", 0.8333, 0.1667, 0.4316], ["Si", 1.0, 0.5, 0.3891], ["Si", 0.1667, 0.8333, 0.3891], ["Si", 0.0, 0.0, 0.3891], ["Si", 0.1667, 0.3333, 0.3891], ["Si", 0.3333, 0.6667, 0.3891], ["Si", 0.3333, 0.1667, 0.3891], ["Si", 0.5, 0.5, 0.3891], ["Si", 0.6667, 0.8333, 0.3891], ["Si", 0.5, 1.0, 0.3891], ["Si", 0.6667, 0.3333, 0.3891], ["Si", 0.8333, 0.6667, 0.3891], ["Si", 0.8333, 0.1667, 0.3891], ["C", 0.1667, 0.6667, 0.3749], ["C", 0.3333, 0.0, 0.3749], ["C", 0.1667, 0.1667, 0.3749], ["C", 0.3333, 0.5, 0.3749], ["C", 0.5, 0.8333, 0.3749], ["C", 0.5, 0.3333, 0.3749], ["C", 0.6667, 0.6667, 0.3749], ["C", 0.8333, 0.0, 0.3749], ["C", 0.6667, 0.1667, 0.3749], ["C", 0.8333, 0.5, 0.3749], ["C", 0.0, 0.8333, 0.3749], ["C", 0.0, 0.3333, 0.3749], ["H", 0.1667, 0.6667, 0.3509], ["H", 0.3333, 0.0, 0.3509], ["H", 0.1667, 0.1667, 0.3509], ["H", 0.3333, 0.5, 0.3509], ["H", 0.5, 0.8333, 0.3509], ["H", 0.5, 0.3333, 0.3509], ["H", 0.6667, 0.6667, 0.3509], ["H", 0.8333, 0.0, 0.3509], ["H", 0.6667, 0.1667, 0.3509], ["H", 0.8333, 0.5, 0.3509], ["H", 0.0, 0.8333, 0.3509], ["H", 0.0, 0.3333, 0.3509], ["Si", 0.9985, 0.5, 0.9996], ["Si", 0.1697, 0.8337, 0.9997], ["Si", 0.999, 0.999, 0.9998], ["Si", 0.1673, 0.3319, 0.0019], ["Si", 0.3363, 0.6669, 0.0002], ["Si", 0.3343, 0.1656, 0.9997], ["Si", 0.4992, 0.4998, 0.0012], ["Si", 0.6674, 0.8353, 0.9987], ["Si", 0.4996, 0.0016, 0.9989], ["Si", 0.6683, 0.3356, 0.0002], ["Si", 0.8345, 0.6682, 0.9988], ["Si", 0.8312, 0.1673, 0.9981], ["C", 0.1673, 0.6651, 0.0132], ["C", 0.3342, 0.0001, 0.0141], ["C", 0.1678, 0.1657, 0.014], ["C", 0.3337, 0.5007, 0.015], ["C", 0.5001, 0.8352, 0.0134], ["C", 0.5009, 0.3336, 0.0139], ["C", 0.6676, 0.668, 0.0131], ["C", 0.8327, 0.002, 0.0133], ["C", 0.666, 0.1673, 0.0131], ["C", 0.8339, 0.5011, 0.014], ["C", 0.0014, 0.8325, 0.0135], ["C", 0.9988, 0.333, 0.0132], ["Si", 0.1666, 0.6661, 0.0562], ["Si", 0.3334, 0.9999, 0.0564], ["Si", 0.1669, 0.166, 0.0564], ["Si", 0.3335, 0.5004, 0.057], ["Si", 0.4999, 0.8339, 0.0561], ["Si", 0.5002, 0.3331, 0.0565], ["Si", 0.6672, 0.6672, 0.056], ["Si", 0.8329, 0.0005, 0.0559], ["Si", 0.6664, 0.1663, 0.056], ["Si", 0.8334, 0.5003, 0.0564], ["Si", 0.0002, 0.8329, 0.0561], ["Si", 0.9991, 0.3329, 0.0562], ["C", 0.1667, 0.5, 0.0705], ["C", 0.3333, 0.8333, 0.0705], ["C", 0.1667, 1.0, 0.0705], ["C", 0.3333, 0.3333, 0.0705], ["C", 0.5, 0.6667, 0.0705], ["C", 0.5, 0.1667, 0.0705], ["C", 0.6667, 0.5, 0.0705], ["C", 0.8333, 0.8333, 0.0705], ["C", 0.6667, 1.0, 0.0705], ["C", 0.8333, 0.3333, 0.0705], ["C", 0.0, 0.6667, 0.0705], ["C", 0.0, 0.1667, 0.0705], ["Si", 0.1667, 0.5, 0.113], ["Si", 0.3333, 0.8333, 0.113], ["Si", 0.1667, 1.0, 0.113], ["Si", 0.3333, 0.3333, 0.113], ["Si", 0.5, 0.6667, 0.113], ["Si", 0.5, 0.1667, 0.113], ["Si", 0.6667, 0.5, 0.113], ["Si", 0.8333, 0.8333, 0.113], ["Si", 0.6667, 1.0, 0.113], ["Si", 0.8333, 0.3333, 0.113], ["Si", 0.0, 0.6667, 0.113], ["Si", 0.0, 0.1667, 0.113], ["C", 0.1667, 0.6667, 0.1272], ["C", 0.3333, 0.0, 0.1272], ["C", 0.1667, 0.1667, 0.1272], ["C", 0.3333, 0.5, 0.1272], ["C", 0.5, 0.8333, 0.1272], ["C", 0.5, 0.3333, 0.1272], ["C", 0.6667, 0.6667, 0.1272], ["C", 0.8333, 0.0, 0.1272], ["C", 0.6667, 0.1667, 0.1272], ["C", 0.8333, 0.5, 0.1272], ["C", 0.0, 0.8333, 0.1272], ["C", 0.0, 0.3333, 0.1272], ["Si", 0.1667, 0.6667, 0.1696], ["Si", 0.3333, 0.0, 0.1696], ["Si", 0.1667, 0.1667, 0.1696], ["Si", 0.3333, 0.5, 0.1696], ["Si", 0.5, 0.8333, 0.1696], ["Si", 0.5, 0.3333, 0.1696], ["Si", 0.6667, 0.6667, 0.1696], ["Si", 0.8333, 0.0, 0.1696], ["Si", 0.6667, 0.1667, 0.1696], ["Si", 0.8333, 0.5, 0.1696], ["Si", 0.0, 0.8333, 0.1696], ["Si", 0.0, 0.3333, 0.1696], ["C", 1.0, 0.5, 0.1836], ["C", 0.1667, 0.8333, 0.1836], ["C", 0.0, 0.0, 0.1836], ["C", 0.1667, 0.3333, 0.1836], ["C", 0.3333, 0.6667, 0.1836], ["C", 0.3333, 0.1667, 0.1836], ["C", 0.5, 0.5, 0.1836], ["C", 0.6667, 0.8333, 0.1836], ["C", 0.5, 1.0, 0.1836], ["C", 0.6667, 0.3333, 0.1836], ["C", 0.8333, 0.6667, 0.1836], ["C", 0.8333, 0.1667, 0.1836], ["Si", 1.0, 0.5, 0.2261], ["Si", 0.1667, 0.8333, 0.2261], ["Si", 0.0, 0.0, 0.2261], ["Si", 0.1667, 0.3333, 0.2261], ["Si", 0.3333, 0.6667, 0.2261], ["Si", 0.3333, 0.1667, 0.2261], ["Si", 0.5, 0.5, 0.2261], ["Si", 0.6667, 0.8333, 0.2261], ["Si", 0.5, 1.0, 0.2261], ["Si", 0.6667, 0.3333, 0.2261], ["Si", 0.8333, 0.6667, 0.2261], ["Si", 0.8333, 0.1667, 0.2261], ["C", 0.1667, 0.6667, 0.2402], ["C", 0.3333, 0.0, 0.2402], ["C", 0.1667, 0.1667, 0.2402], ["C", 0.3333, 0.5, 0.2402], ["C", 0.5, 0.8333, 0.2402], ["C", 0.5, 0.3333, 0.2402], ["C", 0.6667, 0.6667, 0.2402], ["C", 0.8333, 0.0, 0.2402], ["C", 0.6667, 0.1667, 0.2402], ["C", 0.8333, 0.5, 0.2402], ["C", 0.0, 0.8333, 0.2402], ["C", 0.0, 0.3333, 0.2402], ["H", 0.1667, 0.6667, 0.2642], ["H", 0.3333, 0.0, 0.2642], ["H", 0.1667, 0.1667, 0.2642], ["H", 0.3333, 0.5, 0.2642], ["H", 0.5, 0.8333, 0.2642], ["H", 0.5, 0.3333, 0.2642], ["H", 0.6667, 0.6667, 0.2642], ["H", 0.8333, 0.0, 0.2642], ["H", 0.6667, 0.1667, 0.2642], ["H", 0.8333, 0.5, 0.2642], ["H", 0.0, 0.8333, 0.2642], ["H", 0.0, 0.3333, 0.2642], ["O", 0.1759, 0.8588, 0.6517], ["Sc", 0.8386, 0.9935, 0.6788], ["O", 0.9689, 0.6079, 0.9099], ["O", 0.1188, 0.8568, 0.8092], ["O", 0.4858, 0.6969, 0.7076], ["O", 0.944, 0.6818, 0.7234], ["O", 0.6054, 0.4336, 0.7968], ["O", 0.6354, 0.3228, 0.6538], ["O", 0.0294, 0.1699, 0.6973], ["O", 0.6584, 0.8375, 0.9625], ["O", 0.8149, 0.0355, 0.7588], ["O", 0.2072, 0.5456, 0.8648], ["O", 0.8033, 0.8083, 0.7025], ["Al", 0.3432, 0.5368, 0.8864], ["O", 0.4564, 0.1567, 0.9132], ["Sc", 0.6982, 0.9553, 0.8052], ["O", 0.9114, 0.3651, 0.7642], ["O", 0.6875, 0.9992, 0.7033], ["Sc", 0.9356, 0.8065, 0.8299], ["O", 0.5414, 0.8575, 0.7696], ["O", 0.4767, 0.4862, 0.9643], ["Sc", 0.5272, 0.8466, 0.9332], ["O", 0.2608, 0.1722, 0.8224], ["O", 0.4797, 0.0068, 0.6536], ["Sc", 0.2106, 0.1671, 0.7293], ["Sc", 0.0096, 0.2882, 0.9334], ["Al", 0.706, 0.6183, 0.7894], ["Sc", 0.4602, 0.8925, 0.8689], ["O", 0.8626, 0.6841, 0.6531], ["O", 0.3379, 0.8499, 0.9143], ["O", 0.8847, 0.6367, 0.7923], ["Al", 0.3279, 0.9972, 0.9393], ["Al", 0.5457, 0.2744, 0.7301], ["O", 0.0648, 0.4627, 0.8127], ["Al", 0.8417, 0.5213, 0.942], ["O", 0.0637, 0.9637, 0.7538], ["O", 0.4426, 0.5478, 0.8518], ["Sc", 0.6436, 0.1402, 0.6834], ["O", 0.3224, 0.4808, 0.7879], ["Al", 0.3878, 0.8529, 0.7857], ["O", 0.3495, 0.1611, 0.963], ["Sc", 0.8538, 0.4256, 0.8033], ["O", 0.8273, 0.1837, 0.9609], ["Al", 0.0769, 0.1161, 0.8347], ["O", 0.9941, 0.9939, 0.9642], ["O", 0.4006, 0.2514, 0.7525], ["Sc", 0.0076, 0.8059, 0.684], ["Sc", 0.6558, 0.8399, 0.734], ["O", 0.0103, 0.0106, 0.6505], ["Sc", 0.3019, 0.7029, 0.7207], ["O", 0.7159, 0.7493, 0.8157], ["Sc", 0.9655, 0.9333, 0.9229], ["O", 0.8508, 0.4426, 0.8503], ["O", 0.0104, 0.4793, 0.6541], ["Sc", 0.8242, 0.0647, 0.8835], ["O", 0.194, 0.8354, 0.9631], ["O", 0.8188, 0.1603, 0.654], ["O", 0.197, 0.4971, 0.9192], ["O", 0.8076, 0.6685, 0.8636], ["Al", 0.3234, 0.4854, 0.9455], ["O", 0.1722, 0.9718, 0.9164], ["O", 0.7844, 0.8689, 0.897], ["O", 0.4685, 0.1681, 0.6965], ["Sc", 0.395, 0.3397, 0.7916], ["Al", 0.9821, 0.0537, 0.77], ["O", 0.9985, 0.2058, 0.852], ["Al", 0.3197, 0.9953, 0.6776], ["O", 0.6653, 0.2079, 0.7338], ["O", 0.3436, 0.6573, 0.9622], ["O", 0.1641, 0.3147, 0.6497], ["O", 0.3485, 0.655, 0.6526], ["Al", 0.828, 0.5343, 0.8812], ["O", 0.6931, 0.6763, 0.7534], ["Sc", 0.3047, 0.5799, 0.8242], ["O", 0.1557, 0.489, 0.7203], ["Al", 0.1708, 0.1679, 0.6707], ["O", 0.4965, 0.0062, 0.961], ["O", 0.2325, 0.7194, 0.7646], ["O", 0.3203, 0.3051, 0.6951], ["O", 0.4788, 0.7226, 0.8944], ["Sc", 0.0638, 0.7778, 0.7637], ["Al", 0.7698, 0.1832, 0.7611], ["Sc", 0.1645, 0.6708, 0.9307], ["O", 0.678, 0.3494, 0.9624], ["O", 0.067, 0.9835, 0.8599], ["Al", 0.4904, 0.3416, 0.676], ["O", 0.176, 0.3406, 0.965], ["Al", 0.2853, 0.0106, 0.8179], ["O", 0.7311, 0.1586, 0.8002], ["Sc", 0.0073, 0.3942, 0.8576], ["O", 0.6575, 0.8219, 0.6519], ["O", 0.3828, 0.4242, 0.9115], ["Sc", 0.6761, 0.1975, 0.9262], ["Sc", 0.2671, 0.0804, 0.8816], ["O", 0.9441, 0.0054, 0.8083], ["O", 0.1709, 0.0205, 0.6943], ["O", 0.5068, 0.5063, 0.6536], ["Sc", 0.6477, 0.7276, 0.8633], ["O", 0.703, 0.4328, 0.9113], ["O", 0.624, 0.4478, 0.7099], ["Sc", 0.4974, 0.3449, 0.9337], ["O", 0.4034, 0.7962, 0.8233], ["O", 0.8363, 0.6593, 0.9621], ["Al", 0.5036, 0.669, 0.6695], ["O", 0.2867, 0.8565, 0.7041], ["Sc", 0.0705, 0.3749, 0.6826], ["Al", 0.7577, 0.6334, 0.7203], ["O", 0.6646, 0.9327, 0.8508], ["O", 0.3929, 0.0159, 0.789], ["O", 0.3531, 0.9992, 0.8544], ["O", 0.8658, 0.2793, 0.9014], ["O", 0.6234, 0.0185, 0.9034], ["O", 0.9888, 0.5036, 0.9617], ["Sc", 0.1243, 0.4285, 0.7661], ["O", 0.0042, 0.1297, 0.9113], ["O", 0.3288, 0.1721, 0.6498], ["O", 0.1156, 0.2332, 0.763]]}, "definitions": "The barrier for holes is the channel's valence edge less the insulator's, and that for electrons is the insulator's conduction edge less the channel's. By our own rule, the glass's valence edge passes over one filled level for every 20 anions, which in oxides usually puts it 0.2 to 0.7 eV under the highest, and with nitrogen can put it further. Its conduction edge passes over up to as many empty levels that are spread over fewer than ten atoms.", "run_times": ["r²SCAN and HSE06 on the channel's crystal (8 atoms): 8 s on 16 vCPUs (Intel Xeon).", "melt, quench and vibrations of the glass with PET-MAD, 6 runs (115 atoms): 2,468 to 2,528 s each on 4 vCPUs (AMD EPYC).", "r²SCAN relaxation of the glass in the DFT code, 6 runs (115 atoms): 87 to 407 s each on 16 vCPUs (AMD EPYC, Intel Xeon).", "levels of the glass in the DFT code, once with HSE06 and twice with dielectric-dependent PBE0, 6 runs (115 atoms): 326 to 812 s each on 16 vCPUs (AMD EPYC, Intel Xeon).", "melt and quench of the insulator on the channel with PET-MAD, 10 runs (285 atoms): 1,227 to 1,672 s each on 16 vCPUs (AMD EPYC).", "r²SCAN relaxation of the stack in the DFT code, 10 runs (381 atoms): 193 to 464 s each on 16 vCPUs (AMD EPYC, Intel Xeon)."]}